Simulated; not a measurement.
{"formula": "LaPdZn", "space_group": "P-62m", "property": "Bader charges", "method": {"name": "r²SCAN, with Bader's analysis of the density", "program": "our DFT code", "known_error": "In our tests on over 100 crystals, our DFT code's and VASP's mean charges of an element differed by 0.01 e in the median, and by about 0.3 e at most, in perchlorates, where our DFT code's match a calculation with all the electrons."}, "notes": ["Sites are numbered by element in the order of the structure's list, and are given only where an element's atoms differ by 0.05 e or more.", "A Bader charge is not an oxidation state: in a salt it's usually smaller, and in an alloy it also counts how the atoms share the space.", "Our own script averages the atoms' charges, and gives any maximum of the density on a bond between two like atoms of a non-metal or metalloid to those atoms.", "Electrons between the atoms, as in an electride, count as an atom's unless the density has a maximum there."], "caution": "The crystal's structure or ground state is in some doubt; see the notes after the results.", "values": {"mean_charges_e": {"La": 1.41, "Pd": -1.22, "Zn": -0.19}, "charges_of_unlike_sites_e": {"Pd1": -1.07, "Pd2": -1.3}, "mean_basin_volumes_Å3": {"La": 22.3, "Pd": 24.4, "Zn": 18.8}}, "structure": {"cell": {"a": 7.48, "c": 4.049}, "sites": [["La", "3f", 0.4128, 0, 0], ["Pd", "1a", 0, 0, 0], ["Pd", "2d", "1/3", "2/3", 0.5], ["Zn", "3g", 0.7676, 0, 0.5]], "relaxed_in": "r²SCAN", "starting_structure": "a calculated one from the Alexandria database"}, "ground_state": {"method": "r²SCAN", "program": "our DFT code", "energy_above_hull_meV_per_atom": 12, "magnetic_order": "none"}, "notes_on_the_results": {"notes": ["The remaining notes are on the crystal's structure and ground state.", "The crystal lies 12 meV per atom above another structure of this formula, one from the Materials Project in space group Pnma."]}, "run_times": {"this_property": ["Our DFT code, r²SCAN single point with Bader charges (9 atoms, 588 k-points): 43 s on 4 vCPUs (AMD EPYC)."]}}